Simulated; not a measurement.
{"formula": "BaLu2F8", "space_group": "C2/m", "property": "electric field gradients and quadrupole couplings", "method": {"name": "r²SCAN", "program": "dft", "known_error": "In our tests on 74 crystals, 83 quadrupole couplings of various elements lay typically 10% from the measured ones, and within 25% four times in five, though small ones can be far off."}, "notes": ["The gradients are for atoms at rest. Vzz is the tensor's principal value of largest size. A coupling is the size of eQVzz/h, for the isotope's tabulated quadrupole moment Q (Stone, IAEA, INDC(NDS)-0833, 2021). A site's number counts its element's sites in the structure's order.", "Spin–orbit coupling is left out, which can move the gradients at and beside Lu. In our tests it moved some heavy elements' by next to nothing, and Bi's in Bi₂Se₃ by over half.", "The remaining notes are on the crystal's structure and ground state.", "r²SCAN puts Lu's filled 4f levels above fluorine's 2p band, so a fluoride's gap can be too narrow in r²SCAN. In our tests two Lu fluorides' gaps lay 1.2 to 1.3 eV under those with Y in place of Lu, against 0.2 to 0.3 in HSE06.", "The gap of a halide in r²SCAN is typically 25 to 35% too narrow, by our tests."], "caution": "Some of these results are doubtful; see the notes after them.", "values": {"sites": {"Ba": {"Vzz_1e21_V_per_m2": 3.06, "asymmetry": 0.42, "Vzz_axis": "at 90° to its shortest bond (to F)", "isotope": "137Ba", "quadrupole_coupling_size_MHz": 17.5, "highest_NQR_line_MHz": 8.99}, "Lu": {"Vzz_1e21_V_per_m2": 8.34, "asymmetry": 0.0, "isotope": "175Lu", "quadrupole_coupling_size_MHz": 703, "highest_NQR_line_MHz": 151}, "F1": {"Vzz_1e21_V_per_m2": 4.8, "asymmetry": 0.21}, "F2": {"Vzz_1e21_V_per_m2": -5.1, "asymmetry": 0.59}, "F3": {"Vzz_1e21_V_per_m2": 2.3, "asymmetry": 0.81}}}, "structure": {"cell": {"a": 6.879, "b": 10.368, "c": 4.218, "beta": 99.39}, "sites": [["Ba", "2a", 0, 0, 0], ["Lu", "4h", 0, 0.3243, 0.5], ["F", "4g", 0, 0.2621, 0], ["F", "4i", 0.3949, 0, 0.2253], ["F", "8j", 0.1877, 0.1408, 0.5612]], "relaxed_in": "r²SCAN", "starting_structure": "a calculated one, made by putting other elements into a structure from the Materials Project or the Crystallography Open Database and relaxing it with the learned potential PET-OMat"}, "ground_state": {"method": "r²SCAN", "program": "dft", "energy_above_hull_meV_per_atom": 0, "magnetic_order": "none"}, "notes_on_the_results": {"notes": ["Where the asymmetry is near 1, Vzz's sign and axis say little."]}, "run_times": {"this_property": ["r²SCAN single point with electric field gradients (11 atoms, 288 k-points): 28 s on 4 vCPUs (Intel Xeon)."]}}